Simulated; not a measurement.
{"material": "amorphous SiO₂/largely crystalline HfO₂ with an oxide layer of 50% Gd and 50% Zr", "family": "dipole layers between amorphous silica and largely crystalline hafnia", "design": {"dopant": "Gd", "codopant": "Zr", "share": 50}, "added_cations_1e14_per_cm2": {"Gd": 3.63, "Zr": 3.63}, "method": "Learned potentials made this structure. NEP89 quenched the two films, and PET-MAD relaxed them, and then, with every mass set to 25 u, melted the middle of the stack at 5000 K, held it at 3200 K for 4.5 ps, cooled it to 1400 K in 9 ps and then to 100 K, and relaxed it. r²SCAN in VASP at 420 eV (PAW, Γ point, dipole correction) then relaxed it for up to 12 steps, towards 0.12 eV/Å. Atoms tagged 0 stayed where the potentials put them, and those tagged 2 moved as one body. A threshold shift is the vacuum step of a blank, which is the same stack with a layer of HfO₂, less this stack's. The learned potential is poor for open 4f shells, so it melted Y in place of Gd, and only the DFT relaxation tells the two apart. There Gd is trivalent, with its 4f electrons held in the core, so their levels are left out of the gap. Our DFT code has no PAW file of Eu, Gd or Yb with 4f in the core, so VASP calculated these cells. The undoped ones are our DFT code's.", "check_against_measurements": "This method missed its check: for six elements, differences between mean shifts were 0.32 V off, where 0.25 was allowed and predicting no change gives 0.44. That supports a large change's direction, and not its size. The other quantities are unchecked. Measured with Gd alone, in other stacks: about −0.35 V from a cap of unknown dose, though +0.11 V without the gate's silicon overlayer (Caraveo-Frescas et al., Applied Physics Letters, 2012). No measured shift was compared for Zr.", "limits": "There is no silicon channel, gate metal or fixed charge, and the layer was put at the interface by hand. The potentials have no explicit long-range electrostatics. PET-MAD's energies favour large dipoles more than r²SCAN's do, so it probably exaggerates differences between layers. The slab's free faces can set its gap. The melt's height is fixed by an assumed volume for each oxide, which the added thickness mostly repeats.", "note": "This is one small glass. Its step scatters from glass to glass by 0.6 to 1.2 V, depending on the layer, so only the mean of many is a prediction. A state's shares are of its weight inside VASP's PAW spheres, and another division would give other shares.", "zero_of_the_shifts": "The blank only adds HfO₂ to HfO₂, which should shift nothing, yet its vacuum step lies 0.26 ± 0.05 V from that of the stack with no layer, for an unknown cause. So the zero of these shifts is unsure by about that much, and those from the blank were mostly more negative than the measured ones. This layer's mean shift is negative from the blank and positive from the stack with no layer, so the calculation doesn't show which way it moves a threshold.", "threshold_shift_of_all_cells_V": {"mean": -0.202, "standard_error": 0.063, "cells": 128, "mean_from_the_stack_with_no_layer": 0.063}, "r2SCAN": {"vacuum_step_hafnia_less_silica_eV": -0.383, "slab_gap_eV": 3.17, "highest_filled_state_shares": {"O": 0.92, "Si": 0.0, "Hf": 0.07, "Zr": 0.0, "Gd": 0.01}, "lowest_empty_state_shares": {"O": 0.17, "Si": 0.02, "Hf": 0.0, "Zr": 0.8, "Gd": 0.01}, "threshold_shift_V": -0.788, "largest_force_left_eV_per_angstrom": 0.239, "dopants": {"Gd": {"effective_coordination_number": 5.41, "oxygen_bond_angstrom": 2.308, "share_of_its_oxygens_on_Si": 0.62, "share_of_its_oxygens_on_Hf": 0.48}, "Zr": {"effective_coordination_number": 4.69, "oxygen_bond_angstrom": 2.041, "share_of_its_oxygens_on_Si": 0.65, "share_of_its_oxygens_on_Hf": 0.25}}, "Si_O_Si_bridges": 39, "oxygens_on_one_Si": 18, "O_O_bonds": 0}, "structure_from_the_learned_potentials": {"cell_angstrom": [10.5, 10.5, 29.0], "elements": "O O O O O Si Si O O O O O O O Si O O Si O O O Si Si Si Si O O Si O O O Si O Si O O O O O O O Si O O O Si O Si O O Si Si O O Si O Si O O Si Si O O O Si O Si O O Si O Si Hf Hf Hf Hf Hf O O O O Hf O O Hf O Hf Hf Hf O O O O Hf O Hf O O O O O O O O O O O O O O O Hf Hf O Hf O Hf O O O Hf O Hf O O O O Hf O Hf O Hf Hf Hf O O O O O O O O O Hf O O Zr O O O O Gd Gd O O Gd Gd O O Zr O O Zr O Zr O", "tags": "1110111100111110000111101000101100000110110110000100000100101100011000012121212121222121221112221112222122112112122122121111221111112122122122111111111111111111111111", "positions_angstrom": [[2.809, 9.994, 10.311], [4.289, 1.937, 10.185], [1.947, 4.65, 10.013], [6.349, 4.383, 5.631], [7.029, 8.934, 9.248], [0.624, 0.586, 11.212], [1.087, 5.045, 11.374], [0.21, 0.388, 9.662], [3.03, 7.819, 5.983], [0.044, 4.913, 8.361], [9.97, 1.632, 11.82], [7.745, 2.92, 11.744], [9.656, 3.826, 15.047], [5.031, 7.647, 11.44], [3.466, 0.776, 11.11], [4.617, 9.996, 6.151], [5.6, 1.878, 5.637], [1.66, 4.864, 8.418], [2.139, 3.711, 7.385], [0.784, 6.573, 11.595], [7.621, 7.342, 11.253], [2.003, 0.138, 14.687], [2.584, 9.853, 8.708], [7.954, 4.515, 5.895], [6.181, 6.723, 10.795], [3.749, 8.804, 8.332], [10.024, 2.492, 7.317], [2.183, 3.877, 5.764], [1.757, 4.996, 18.224], [4.959, 3.397, 7.71], [6.956, 3.896, 14.125], [9.237, 2.962, 11.189], [3.728, 3.622, 5.334], [8.817, 10.15, 6.031], [9.662, 0.844, 5.299], [1.021, 2.878, 5.169], [1.15, 9.013, 8.33], [4.458, 4.429, 13.512], [6.22, 6.524, 9.179], [2.187, 6.271, 7.822], [10.206, 4.188, 11.565], [3.048, 5.272, 13.671], [5.723, 0.973, 8.11], [9.469, 8.576, 9.855], [8.031, 9.898, 11.741], [6.803, 7.678, 8.182], [1.872, 5.429, 5.356], [10.202, 9.527, 8.814], [5.679, 7.827, 7.013], [4.433, 0.163, 12.218], [5.149, 3.364, 6.082], [10.038, 2.383, 5.689], [9.385, 9.998, 7.532], [8.171, 4.303, 7.51], [5.798, 0.552, 6.528], [3.074, 0.903, 8.164], [9.48, 3.697, 8.258], [8.848, 3.365, 5.149], [8.312, 1.598, 14.346], [4.233, 8.568, 6.818], [8.018, 8.779, 10.583], [9.097, 2.949, 9.606], [7.244, 10.468, 6.148], [8.555, 5.945, 5.378], [9.135, 7.288, 6.098], [1.986, 4.475, 12.665], [4.431, 1.888, 8.513], [8.223, 7.359, 7.457], [0.26, 7.228, 6.275], [1.817, 6.752, 6.311], [8.934, 8.699, 5.296], [8.193, 3.095, 14.982], [0.964, 1.336, 23.415], [4.979, 5.492, 18.632], [3.559, 3.086, 22.33], [10.368, 8.16, 19.753], [8.807, 6.586, 22.307], [3.758, 2.893, 20.132], [2.442, 4.835, 22.034], [5.114, 6.072, 16.676], [7.687, 4.837, 22.022], [2.435, 2.958, 18.36], [4.929, 3.09, 23.804], [7.372, 10.08, 23.84], [6.224, 1.334, 23.426], [9.328, 10.162, 20.184], [3.56, 6.588, 22.327], [7.958, 3.12, 18.351], [8.805, 10.086, 22.306], [2.116, 3.084, 23.851], [7.741, 7.07, 16.359], [1.136, 6.721, 20.289], [4.257, 8.767, 17.77], [6.224, 4.836, 23.424], [10.174, 3.086, 23.782], [0.968, 4.834, 23.417], [9.422, 4.556, 17.918], [7.325, 3.158, 16.381], [5.387, 8.494, 14.545], [4.969, 1.342, 21.845], [4.969, 8.336, 21.843], [7.373, 6.586, 23.838], [2.114, 6.586, 23.844], [6.262, 9.972, 19.887], [7.688, 8.335, 22.019], [10.216, 1.339, 21.825], [6.865, 4.82, 18.746], [8.963, 3.059, 20.162], [10.217, 8.34, 21.827], [6.305, 7.327, 18.669], [3.623, 10.058, 20.079], [6.225, 8.334, 23.422], [8.19, 6.445, 18.188], [7.372, 3.087, 23.84], [0.968, 8.337, 23.414], [4.051, 6.625, 20.012], [3.557, 10.089, 22.326], [4.928, 10.089, 23.798], [1.262, 3.108, 16.631], [2.113, 10.087, 23.848], [2.667, 10.08, 17.948], [9.006, 6.501, 20.138], [4.872, 1.28, 19.702], [6.6, 1.758, 18.871], [10.175, 6.587, 23.781], [4.928, 6.588, 23.803], [4.241, 3.873, 17.704], [4.934, 8.441, 19.712], [1.089, 8.981, 18.456], [0.558, 5.112, 16.606], [3.837, 1.264, 17.959], [0.25, 5.103, 19.742], [8.805, 3.087, 22.307], [10.346, 1.515, 19.758], [2.441, 1.338, 22.032], [10.216, 4.834, 21.829], [9.09, 1.352, 18.126], [2.443, 8.34, 22.034], [4.967, 4.841, 21.844], [1.449, 1.095, 18.668], [10.172, 10.092, 23.78], [7.688, 1.336, 22.029], [8.809, 8.55, 18.332], [7.754, 10.324, 18.602], [6.069, 5.208, 11.359], [6.886, 9.79, 16.928], [6.053, 3.648, 12.389], [0.53, 0.781, 14.278], [0.303, 9.782, 12.093], [9.61, 8.948, 14.403], [0.607, 6.744, 15.333], [5.079, 4.142, 15.748], [10.296, 8.44, 16.492], [1.776, 9.862, 16.117], [1.038, 3.221, 19.889], [0.836, 7.828, 13.314], [1.257, 2.87, 14.476], [3.076, 6.852, 13.377], [2.927, 1.446, 14.73], [4.292, 8.675, 12.99], [2.586, 4.752, 15.139], [2.01, 1.428, 11.565], [9.186, 0.042, 13.36], [2.45, 9.402, 13.695], [5.983, 8.093, 16.445], [10.316, 6.702, 17.878]]}, "structure_after_r2SCAN": {"cell_angstrom": [10.5, 10.5, 29.0], "elements": "O O O O O Si Si O O O O O O O Si O O Si O O O Si Si Si Si O O Si O O O Si O Si O O O O O O O Si O O O Si O Si O O Si Si O O Si O Si O O Si Si O O O Si O Si O O Si O Si Hf Hf Hf Hf Hf O O O O Hf O O Hf O Hf Hf Hf O O O O Hf O Hf O O O O O O O O O O O O O O O Hf Hf O Hf O Hf O O O Hf O Hf O O O O Hf O Hf O Hf Hf Hf O O O O O O O O O Hf O O Zr O O O O Gd Gd O O Gd Gd O O Zr O O Zr O Zr O", "tags": "1110111100111110000111101000101100000110110110000100000100101100011000012121212121222121221112221112222122112112122122121111221111112122122122111111111111111111111111", "positions_angstrom": [[2.808, 10.002, 10.309], [4.268, 1.944, 10.174], [1.935, 4.638, 10.007], [6.349, 4.383, 5.631], [7.017, 8.958, 9.211], [0.587, 0.608, 11.21], [1.044, 5.069, 11.342], [0.206, 0.392, 9.651], [3.03, 7.819, 5.983], [0.044, 4.913, 8.361], [9.954, 1.677, 11.806], [7.707, 2.923, 11.731], [9.545, 3.948, 15.065], [4.982, 7.66, 11.412], [3.441, 0.793, 11.112], [4.617, 9.996, 6.151], [5.6, 1.878, 5.637], [1.66, 4.864, 8.418], [2.139, 3.711, 7.385], [0.762, 6.608, 11.516], [7.585, 7.403, 11.247], [1.934, 0.149, 14.684], [2.584, 9.855, 8.71], [7.954, 4.515, 5.895], [6.158, 6.748, 10.8], [3.749, 8.804, 8.332], [10.024, 2.492, 7.317], [2.183, 3.877, 5.764], [1.548, 4.999, 18.218], [4.959, 3.397, 7.71], [6.901, 3.958, 14.09], [9.196, 2.989, 11.181], [3.728, 3.622, 5.334], [8.817, 10.15, 6.031], [9.662, 0.844, 5.299], [1.021, 2.878, 5.169], [1.15, 9.013, 8.33], [4.41, 4.47, 13.434], [6.22, 6.535, 9.179], [2.187, 6.271, 7.822], [10.15, 4.233, 11.537], [2.998, 5.289, 13.628], [5.723, 0.973, 8.11], [9.449, 8.583, 9.846], [7.998, 9.978, 11.676], [6.803, 7.678, 8.182], [1.872, 5.429, 5.356], [10.202, 9.527, 8.814], [5.679, 7.827, 7.013], [4.4, 0.185, 12.228], [5.149, 3.364, 6.082], [10.038, 2.383, 5.689], [9.385, 9.998, 7.532], [8.171, 4.303, 7.51], [5.798, 0.552, 6.528], [3.075, 0.901, 8.149], [9.48, 3.697, 8.258], [8.848, 3.365, 5.149], [8.286, 1.687, 14.334], [4.233, 8.568, 6.818], [7.991, 8.826, 10.559], [9.089, 2.944, 9.594], [7.244, 10.468, 6.148], [8.555, 5.945, 5.378], [9.135, 7.288, 6.098], [1.912, 4.504, 12.643], [4.427, 1.888, 8.516], [8.223, 7.359, 7.457], [0.26, 7.228, 6.275], [1.817, 6.752, 6.311], [8.934, 8.699, 5.296], [8.106, 3.176, 14.975], [0.785, 1.356, 23.373], [4.796, 5.5, 18.653], [3.379, 3.107, 22.288], [10.175, 8.173, 19.73], [8.628, 6.607, 22.264], [3.586, 2.911, 20.103], [2.263, 4.855, 21.992], [4.926, 6.101, 16.709], [7.508, 4.858, 21.98], [2.258, 2.98, 18.358], [4.75, 3.111, 23.761], [7.192, 10.101, 23.798], [6.044, 1.355, 23.384], [9.131, 10.193, 20.15], [3.38, 6.608, 22.285], [7.782, 3.132, 18.342], [8.626, 10.106, 22.264], [1.937, 3.104, 23.809], [7.556, 7.068, 16.36], [0.932, 6.736, 20.252], [4.089, 8.788, 17.759], [6.045, 4.856, 23.381], [9.994, 3.106, 23.74], [0.789, 4.854, 23.374], [9.239, 4.571, 17.919], [7.222, 3.201, 16.359], [5.295, 8.475, 14.516], [4.79, 1.363, 21.802], [4.79, 8.357, 21.801], [7.193, 6.607, 23.795], [1.935, 6.607, 23.801], [6.075, 9.997, 19.832], [7.509, 8.356, 21.977], [10.037, 1.36, 21.783], [6.678, 4.819, 18.708], [8.782, 3.068, 20.131], [10.037, 8.36, 21.785], [6.12, 7.318, 18.681], [3.446, 10.075, 20.052], [6.046, 8.354, 23.379], [7.994, 6.456, 18.185], [7.193, 3.108, 23.797], [0.789, 8.358, 23.372], [3.866, 6.654, 19.992], [3.378, 10.11, 22.284], [4.749, 10.11, 23.756], [1.124, 3.153, 16.602], [1.934, 10.107, 23.805], [2.496, 10.097, 17.968], [8.821, 6.517, 20.109], [4.703, 1.294, 19.678], [6.418, 1.78, 18.83], [9.996, 6.608, 23.739], [4.749, 6.608, 23.761], [4.041, 3.906, 17.698], [4.762, 8.458, 19.692], [0.899, 9.011, 18.446], [0.348, 5.135, 16.62], [3.657, 1.277, 17.956], [0.062, 5.109, 19.731], [8.626, 3.107, 22.265], [10.169, 1.534, 19.727], [2.261, 1.359, 21.99], [10.037, 4.855, 21.787], [8.914, 1.376, 18.1], [2.264, 8.36, 21.991], [4.787, 4.861, 21.802], [1.27, 1.116, 18.64], [9.993, 10.112, 23.738], [7.508, 1.356, 21.986], [8.607, 8.557, 18.332], [7.584, 10.351, 18.581], [6.076, 5.233, 11.353], [6.726, 9.798, 16.914], [6.006, 3.66, 12.369], [0.461, 0.776, 14.256], [0.246, 9.809, 12.082], [9.457, 8.985, 14.355], [0.445, 6.739, 15.325], [4.94, 4.17, 15.745], [10.121, 8.483, 16.484], [1.682, 9.883, 16.11], [0.847, 3.225, 19.862], [0.725, 7.827, 13.299], [1.156, 2.909, 14.456], [3.001, 6.87, 13.34], [2.847, 1.469, 14.725], [4.211, 8.677, 12.97], [2.571, 4.76, 15.098], [1.981, 1.442, 11.541], [9.118, 0.101, 13.339], [2.379, 9.417, 13.688], [5.8, 8.105, 16.451], [10.116, 6.721, 17.854]]}, "run_times": ["melt and quench of 2 cells with the learned potential PET-MAD, 64 runs (166 atoms): 2,068 to 4,930 s each on 4 vCPUs (AMD EPYC, Intel Xeon).", "r²SCAN relaxation in VASP, 128 runs (166 atoms): 1,004 to 11,550 s each on 16 vCPUs (AMD EPYC, Intel Xeon).", "HSE06 single point in VASP, 4 runs (166 atoms): 1,607 to 2,056 s each on 16 vCPUs (AMD EPYC, Intel Xeon)."]}